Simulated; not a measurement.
{"material": "Sc₃RuC₄ on SiGe(110)", "family": "metallic compounds on silicon and germanium", "design": {"semiconductor": "SiGe", "face": "(110)", "contact": "Sc3RuC4"}, "name": "Sc₃RuC₄ on SiGe(110)", "semiconductor": "SiGe", "semiconductor_face": "(110)", "contact": "Sc3RuC4", "contact_structure": "relaxed from COD 4302610", "contact_space_group": "Immm", "spin": "none, so any magnetic order is left out", "terminating_element": null, "segregated_element": null, "method": "Periodic cells of alternating semiconductor and contact, each with two interfaces and its own orientation of the contact, which takes the strain. The learned potential PET-MAD chose each cell's endings and arrangement. Our DFT code then relaxed all but the semiconductor's middle in r²SCAN (PAW, 480 eV). A barrier joins r²SCAN's Fermi level to the bulk's HSE06 band edges through the electrostatic potential in that middle, with spin–orbit coupling in the valence edge. It and the interface energy are means of the cell's two interfaces. The interface energy is against the bulk semiconductor and the strained contact, whose strain energy is the learned potential's, at the chemical potentials given, which are in the middle of any range that is left free, and against the pure element for any added atoms. That with no reservoir has each cell at the potentials that favour it least, of those that the two crystals allow. A relaxation has settled once its forces are under 0.12 eV/Å and the next step promises under 0.03 eV, or once they are under 0.35 eV/Å and two steps have gained under 0.03 eV.", "check_against_measurements": {"summary": "This method failed its comparison with measurements on such contacts. Against published barriers of 12 compound contacts on Si and Ge, half of them sputtered nitrides and most with one reading, it was 0.30 eV off (root mean square). The difference between two contacts was 0.36 eV off, which is worse than the 0.26 eV of predicting none, and had the right sign in only 7 of 18 pairs that differ by 0.2 eV or more. Three of the nitrides, including the worst miss, had an amorphous layer at the interface, which the calculation lacks, but it fails without them too. SiGe and interface energies are unchecked. So these values are this method's, and aren't known to be a real contact's.", "properties": {}}, "notes": ["every interface is clean and at 0 K; the search lets the outer 3 to 4 Å of each crystal mix, which for a reactive metal can take up most or all of the contact, as that may be only 11 Å thick", "the search is short and can miss the lowest arrangement, and the barriers have no image lowering or band bending", "the k-mesh is shifted to leave out the zone's centre, so states at a band's very edge aren't sampled; a negative barrier means that the Fermi level lies in the band, and its size is rough", "VASP supplied the band edges' small steps from the k-mesh to the true extrema, and the spin–orbit shift", "SiGe is an ordered crystal, which stands for the alloy with equal parts"], "caution": "Some of these results are doubtful; see the notes after them.", "electron_barrier_eV": 0.66, "hole_barrier_eV": 0.37, "hse06_band_gap_eV": 1.03, "interface_energy_J_per_m2": 0.13, "interface_energy_with_no_reservoir_J_per_m2": 1.62, "values_are": "means over the cells", "cells_without_a_result": 0, "barrier_standard_error_eV": 0.2, "barrier_standard_error_is": "from the difference between a cell's two interfaces", "chemical_potentials_against_the_elements_eV": {"Si": 0.01, "Ge": 0.01, "Sc": -0.58, "Ru": -1.78, "C": -0.43}, "cells": [{"contact_face": "(001)", "contact_strains_percent": [0.7, -3.3], "area_angstrom2": 43.5, "formula": "C24Ge26Ru6Sc27Si24", "electron_barrier_eV": 0.72, "hole_barrier_eV": 0.31, "interface_energy_J_per_m2": 0.04, "rough_electron_barriers_at_the_semiconductors_upper_and_lower_faces_from_the_field_in_its_middle_eV": [1.13, 0.32], "depth_of_the_deepest_atom_whose_bonding_differs_from_the_bulks_angstrom": 3.8, "k_mesh": [6, 4, 1], "largest_force_eV_per_angstrom": 0.103, "relaxation_settled": true, "thickest_mixed_layer_angstrom": 2.6, "contact_atoms": 57, "contact_atoms_over_3.6_angstrom_from_the_semiconductors": 41, "structure_from_the_learned_potential": {"lattice_angstrom": [[0.0, 5.545, 0.0], [-7.841, 0.0, 0.0], [3.166, -1.935, 40.744]], "species": ["C", "C", "C", "C", "C", "C", "Sc", "Sc", "Sc", "Sc", "Sc", "Sc", "Ge", "Si", "Ge", "Si", "Sc", "Ge", "Si", "Ge", "Si", "Si", "Ge", "Ge", "Si", "Si", "Ge", "Ge", "Si", "Si", "Ge", "Ge", "Si", "Si", "Ge", "Ge", "Si", "Si", "Ge", "Ge", "Si", "Si", "Ge", "Ge", "Si", "Si", "Ge", "Ge", "Si", "Si", "Ge", "Ge", "Ge", "Ge", "Si", "Si", "Ge", "Sc", "Sc", "Si", "Si", "Ge", "Si", "Ge", "Ge", "Sc", "Sc", "Sc", "Sc", "Sc", "Sc", "C", "C", "C", "C", "C", "C", "Ru", "Ru", "Ru", "Sc", "Sc", "Sc", "C", "C", "C", "C", "C", "C", "Sc", "Sc", "Sc", "Sc", "Sc", "Sc", "C", "C", "C", "C", "C", "C", "Ru", "Ru", "Ru", "Sc", "Sc", "Sc"], "cartesian_positions_angstrom": [[-6.82, 1.565, -15.404], [0.249, 2.739, -15.386], [-2.35, 0.904, -15.442], [-5.001, 4.605, -15.424], [-4.147, 3.489, -15.426], [-1.557, 5.284, -15.424], [-4.587, 1.277, -14.939], [-7.202, 4.918, -14.783], [-1.972, 3.076, -14.786], [-7.114, 2.046, -13.045], [-4.561, 4.196, -13.102], [-1.995, 0.366, -13.152], [-4.437, 1.507, -12.414], [-1.774, 3.118, -12.083], [-7.47, 4.654, -12.088], [-4.054, 5.693, -10.326], [-3.934, 2.995, -10.154], [-1.839, 1.392, -9.957], [-7.774, 5.485, -9.886], [-6.082, 1.54, -9.884], [-1.959, 2.754, -7.884], [-5.862, 2.795, -7.815], [-3.898, 4.281, -7.857], [0.001, 4.148, -7.875], [-3.913, 0.02, -5.863], [-0.004, -0.01, -5.905], [-5.882, 1.38, -5.875], [-1.951, 1.389, -5.892], [-1.96, 2.772, -3.921], [-5.881, 2.772, -3.921], [-3.921, 4.158, -3.921], [0.0, 4.158, -3.921], [0.0, 0.0, -1.96], [-3.921, 0.0, -1.96], [-1.96, 1.386, -1.96], [-5.881, 1.386, -1.96], [-5.881, 2.772, 0.0], [-1.96, 2.772, 0.0], [0.0, 4.158, 0.0], [-3.921, 4.158, 0.0], [-3.921, 0.0, 1.96], [0.0, 0.0, 1.96], [-5.881, 1.386, 1.96], [-1.96, 1.386, 1.96], [-1.96, 2.772, 3.921], [-5.881, 2.772, 3.921], [-3.921, 4.158, 3.921], [0.0, 4.158, 3.921], [0.006, 0.011, 5.894], [-3.943, -0.028, 5.909], [-1.977, 1.398, 5.906], [-5.874, 1.388, 5.876], [-4.02, 4.252, 7.969], [0.109, 4.211, 7.867], [-2.011, 2.888, 7.828], [-5.853, 2.568, 7.992], [-2.552, 1.419, 9.682], [-5.488, 5.759, 9.948], [-0.144, 3.104, 10.254], [-0.519, 5.927, 10.782], [-2.913, 3.602, 11.062], [-5.23, 2.804, 10.927], [-6.464, 4.222, 12.487], [-4.213, 5.685, 12.459], [-1.553, 1.91, 12.529], [-6.694, 1.371, 13.277], [-1.411, 4.712, 13.321], [-4.025, 2.952, 13.608], [-6.647, 3.999, 15.154], [-4.032, 5.763, 15.154], [-1.398, 2.037, 15.194], [-6.228, 0.631, 15.726], [-1.828, 5.394, 15.729], [-7.017, 1.781, 15.731], [-1.014, 4.256, 15.737], [-4.436, 3.578, 15.808], [-3.613, 2.414, 15.814], [-0.095, 3.02, 17.426], [-5.331, 4.862, 17.438], [-2.726, 1.151, 17.442], [-0.105, 5.785, 17.422], [-5.337, 2.086, 17.427], [-2.713, 3.929, 17.426], [-7.053, 1.746, 19.036], [-4.434, 3.594, 19.043], [-1.819, 5.442, 19.036], [-0.995, 4.278, 19.037], [-6.231, 0.579, 19.036], [-3.615, 2.428, 19.043], [-1.412, 2.086, 19.799], [-6.641, 3.933, 19.799], [-4.027, 5.779, 19.802], [-6.637, 1.164, 21.276], [-4.029, 3.007, 21.282], [-1.413, 4.857, 21.276], [-7.044, 4.522, 22.038], [-4.435, 0.822, 22.046], [-1.823, 2.669, 22.041], [-0.999, 1.505, 22.042], [-6.225, 3.354, 22.045], [-3.612, 5.201, 22.044], [-0.079, 5.808, 23.631], [-5.334, 2.084, 23.664], [-2.743, 3.919, 23.641], [-0.101, 3.017, 23.659], [-5.326, 4.858, 23.67], [-2.725, 1.165, 23.666]]}, "structure_relaxed_in_r2scan": {"lattice_angstrom": [[0.0, 5.545, 0.0], [-7.841, 0.0, 0.0], [3.135, -1.935, 40.706]], "species": ["C", "C", "C", "C", "C", "C", "Sc", "Sc", "Sc", "Sc", "Sc", "Sc", "Ge", "Si", "Ge", "Si", "Sc", "Ge", "Si", "Ge", "Si", "Si", "Ge", "Ge", "Si", "Si", "Ge", "Ge", "Si", "Si", "Ge", "Ge", "Si", "Si", "Ge", "Ge", "Si", "Si", "Ge", "Ge", "Si", "Si", "Ge", "Ge", "Si", "Si", "Ge", "Ge", "Si", "Si", "Ge", "Ge", "Ge", "Ge", "Si", "Si", "Ge", "Sc", "Sc", "Si", "Si", "Ge", "Si", "Ge", "Ge", "Sc", "Sc", "Sc", "Sc", "Sc", "Sc", "C", "C", "C", "C", "C", "C", "Ru", "Ru", "Ru", "Sc", "Sc", "Sc", "C", "C", "C", "C", "C", "C", "Sc", "Sc", "Sc", "Sc", "Sc", "Sc", "C", "C", "C", "C", "C", "C", "Ru", "Ru", "Ru", "Sc", "Sc", "Sc"], "cartesian_positions_angstrom": [[-6.745, 1.568, -15.435], [0.305, 2.732, -15.41], [-2.301, 0.867, -15.48], [-4.949, 4.588, -15.464], [-4.107, 3.459, -15.456], [-1.485, 5.246, -15.473], [-4.521, 1.256, -14.97], [-7.141, 4.919, -14.821], [-1.928, 3.048, -14.833], [-7.075, 2.056, -13.124], [-4.518, 4.165, -13.19], [-1.919, 0.288, -13.275], [-4.329, 1.518, -12.451], [-1.852, 2.994, -12.116], [-7.465, 4.614, -12.106], [-4.047, 5.726, -10.411], [-4.029, 3.032, -10.154], [-1.859, 1.404, -9.97], [-7.789, 5.475, -9.9], [-6.091, 1.52, -9.829], [-1.994, 2.753, -7.883], [-5.887, 2.788, -7.788], [-3.924, 4.307, -7.869], [-0.032, 4.144, -7.877], [-3.922, 0.021, -5.859], [-0.023, -0.006, -5.905], [-5.897, 1.382, -5.865], [-1.967, 1.395, -5.895], [-1.96, 2.772, -3.921], [-5.881, 2.772, -3.921], [-3.921, 4.158, -3.921], [0.0, 4.158, -3.921], [0.0, 0.0, -1.96], [-3.921, 0.0, -1.96], [-1.96, 1.386, -1.96], [-5.881, 1.386, -1.96], [-5.881, 2.772, 0.0], [-1.96, 2.772, 0.0], [0.0, 4.158, 0.0], [-3.921, 4.158, 0.0], [-3.921, 0.0, 1.96], [0.0, 0.0, 1.96], [-5.881, 1.386, 1.96], [-1.96, 1.386, 1.96], [-1.96, 2.772, 3.921], [-5.881, 2.772, 3.921], [-3.921, 4.158, 3.921], [0.0, 4.158, 3.921], [0.011, 0.011, 5.904], [-3.959, -0.001, 5.886], [-1.982, 1.39, 5.896], [-5.879, 1.423, 5.897], [-4.033, 4.279, 7.94], [0.108, 4.236, 7.907], [-2.039, 2.896, 7.791], [-5.887, 2.566, 8.038], [-2.75, 1.419, 9.579], [-5.54, 5.728, 9.958], [-0.334, 3.134, 10.267], [-0.771, 5.934, 10.697], [-3.181, 3.93, 10.791], [-5.294, 2.682, 11.034], [-6.492, 4.225, 12.454], [-4.123, 5.659, 12.473], [-1.513, 1.898, 12.533], [-6.634, 1.284, 13.353], [-1.384, 4.765, 13.411], [-3.996, 2.906, 13.607], [-6.612, 3.958, 15.147], [-4.005, 5.738, 15.155], [-1.375, 2.033, 15.19], [-6.218, 0.588, 15.729], [-1.786, 5.394, 15.749], [-7.012, 1.739, 15.74], [-0.975, 4.25, 15.755], [-4.423, 3.542, 15.793], [-3.581, 2.39, 15.808], [-0.072, 2.994, 17.405], [-5.313, 4.834, 17.414], [-2.693, 1.134, 17.42], [-0.079, 5.762, 17.404], [-5.31, 2.06, 17.402], [-2.694, 3.908, 17.403], [-7.021, 1.733, 19.015], [-4.412, 3.574, 19.014], [-1.794, 5.42, 19.017], [-0.978, 4.245, 19.018], [-6.21, 0.552, 19.013], [-3.594, 2.399, 19.015], [-1.387, 2.066, 19.773], [-6.616, 3.914, 19.774], [-4.002, 5.759, 19.775], [-6.614, 1.144, 21.247], [-4.004, 2.987, 21.251], [-1.39, 4.838, 21.247], [-7.018, 4.504, 22.004], [-4.409, 0.81, 22.01], [-1.806, 2.653, 22.005], [-0.977, 1.483, 22.006], [-6.209, 3.321, 22.01], [-3.602, 5.169, 22.003], [-0.07, 5.77, 23.59], [-5.308, 2.062, 23.624], [-2.708, 3.912, 23.605], [-0.077, 2.991, 23.611], [-5.305, 4.838, 23.622], [-2.706, 1.147, 23.616]]}}, {"contact_face": "(101)", "contact_strains_percent": [0.7, 0.0], "area_angstrom2": 87.0, "formula": "C48Ge54Ru12Sc45Si52", "electron_barrier_eV": 0.6, "hole_barrier_eV": 0.44, "interface_energy_J_per_m2": 0.22, "k_mesh": [4, 2, 1], "largest_force_eV_per_angstrom": 0.153, "relaxation_settled": true, "thickest_mixed_layer_angstrom": 0.0, "contact_atoms": 105, "contact_atoms_over_3.6_angstrom_from_the_semiconductors": 83, "structure_from_the_learned_potential": {"lattice_angstrom": [[3.921, 5.545, 0.0], [-11.762, 5.545, 0.0], [-6.545, 0.783, 41.103]], "species": ["Sc", "Sc", "Sc", "C", "C", "C", "C", "C", "C", "Ru", "Ru", "Ru", "C", "C", "C", "C", "C", "C", "Sc", "Sc", "Sc", "Sc", "Sc", "Sc", "Sc", "Sc", "Sc", "Ge", "Si", "Si", "Ge", "Ge", "Ge", "Si", "Ge", "Si", "Ge", "Ge", "Si", "Si", "Si", "Ge", "Si", "Ge", "Si", "Si", "Ge", "Ge", "Ge", "Si", "Si", "Ge", "Si", "Si", "Si", "Si", "Ge", "Ge", "Ge", "Ge", "Si", "Si", "Si", "Si", "Ge", "Ge", "Ge", "Ge", "Si", "Si", "Si", "Si", "Ge", "Ge", "Ge", "Ge", "Si", "Si", "Si", "Si", "Ge", "Ge", "Ge", "Ge", "Si", "Si", "Si", "Si", "Ge", "Ge", "Ge", "Ge", "Si", "Si", "Si", "Si", "Ge", "Ge", "Ge", "Ge", "Si", "Si", "Si", "Si", "Ge", "Ge", "Ge", "Ge", "Ge", "Ge", "Si", "Si", "Ge", "Si", "Ge", "Si", "Si", "Ge", "Si", "Ge", "Ge", "Ge", "Si", "Si", "Ge", "Ge", "Si", "Si", "Si", "Ge", "Si", "Ge", "Ge", "Sc", "Sc", "Sc", "Sc", "Sc", "Sc", "Sc", "Sc", "Sc", "C", "C", "C", "C", "C", "C", "Ru", "Ru", "Ru", "C", "C", "C", "C", "C", "C", "Sc", "Sc", "Sc", "Sc", "Sc", "Sc", "Sc", "Sc", "Sc", "C", "C", "C", "C", "C", "C", "Ru", "Ru", "Ru", "C", "C", "C", "C", "C", "C", "Sc", "Sc", "Sc", "Sc", "Sc", "Sc", "Sc", "Sc", "Sc", "C", "C", "C", "C", "C", "C", "Ru", "Ru", "Ru", "C", "C", "C", "C", "C", "C", "Sc", "Sc", "Sc", "Sc", "Sc", "Sc"], "cartesian_positions_angstrom": [[-3.766, 8.567, -16.776], [-1.112, 4.847, -16.78], [-10.289, 6.714, -16.712], [-5.514, 3.645, -16.191], [-6.355, 4.842, -16.159], [0.203, 6.686, -16.148], [-8.13, 7.354, -16.105], [1.042, 5.492, -16.123], [-8.973, 8.547, -16.1], [-3.32, 3.29, -15.894], [3.195, 5.162, -15.794], [-5.979, 6.998, -15.725], [-3.822, 6.62, -15.398], [-2.981, 5.428, -15.388], [-1.218, 2.946, -15.315], [-5.592, 9.114, -15.265], [-0.386, 1.742, -15.222], [-6.443, 10.314, -15.195], [-1.638, 7.27, -14.967], [-8.173, 5.392, -14.812], [0.95, 3.611, -14.778], [-4.948, 4.76, -14.255], [-2.417, 1.234, -14.192], [-7.702, 8.662, -14.143], [-1.949, 4.373, -13.699], [-4.303, 7.978, -13.674], [-11.077, 6.209, -13.589], [-6.475, 6.536, -13.038], [-1.924, 8.199, -12.082], [-9.756, 8.288, -11.999], [0.128, 4.258, -11.905], [-7.788, 4.329, -11.894], [-3.876, 4.116, -11.778], [-1.854, 2.604, -11.743], [-7.912, 9.856, -11.687], [-6.007, 8.389, -11.572], [-1.963, 6.931, -9.958], [-9.788, 6.958, -9.918], [0.017, 5.555, -9.881], [-3.915, 5.509, -9.836], [-7.849, 5.531, -9.822], [-5.882, 6.898, -9.706], [-7.836, 11.121, -9.712], [-1.949, 1.398, -9.71], [-1.948, 8.293, -7.935], [-9.797, 8.32, -7.908], [0.009, 4.181, -7.888], [-7.838, 4.131, -7.861], [-3.926, 4.174, -7.844], [-5.878, 8.297, -7.783], [-1.96, 2.808, -7.8], [-7.826, 9.692, -7.797], [-7.843, 5.533, -5.896], [-3.916, 5.544, -5.878], [0.002, 0.01, -5.866], [0.003, 5.544, -5.899], [-5.879, 6.911, -5.847], [-1.955, 6.942, -5.919], [-9.796, 6.941, -5.913], [-1.959, 1.39, -5.87], [-5.881, 8.317, -3.921], [-5.881, 2.772, -3.921], [1.96, 2.772, -3.921], [-1.96, 2.772, -3.921], [-7.841, 4.158, -3.921], [-3.921, 4.158, -3.921], [-7.841, 9.703, -3.921], [0.0, 4.158, -3.921], [-7.841, 5.545, -1.96], [-3.921, 5.545, -1.96], [0.0, 0.0, -1.96], [0.0, 5.545, -1.96], [-5.881, 6.931, -1.96], [-1.96, 6.931, -1.96], [-9.802, 6.931, -1.96], [-1.96, 1.386, -1.96], [-5.881, 8.317, 0.0], [-5.881, 2.772, 0.0], [1.96, 2.772, 0.0], [-1.96, 2.772, 0.0], [-7.841, 4.158, 0.0], [-3.921, 4.158, 0.0], [-7.841, 9.703, 0.0], [0.0, 4.158, 0.0], [-7.841, 5.545, 1.96], [-3.921, 5.545, 1.96], [0.0, 0.0, 1.96], [0.0, 5.545, 1.96], [-5.881, 6.931, 1.96], [-1.96, 6.931, 1.96], [-9.802, 6.931, 1.96], [-1.96, 1.386, 1.96], [-5.881, 8.317, 3.921], [-5.881, 2.772, 3.921], [1.96, 2.772, 3.921], [-1.96, 2.772, 3.921], [-7.841, 4.158, 3.921], [-3.921, 4.158, 3.921], [-7.841, 9.703, 3.921], [0.0, 4.158, 3.921], [-7.844, 5.565, 5.847], [-3.925, 5.537, 5.911], [-0.006, -0.015, 5.921], [-0.002, 5.542, 5.868], [-5.879, 6.944, 5.906], [-1.962, 6.923, 5.866], [-9.807, 6.927, 5.876], [-1.963, 1.386, 5.9], [0.001, 4.115, 7.789], [-7.849, 4.18, 7.779], [-5.897, 2.794, 7.795], [-9.798, 8.291, 7.845], [-3.923, 4.162, 7.904], [-5.883, 8.337, 7.884], [-7.855, 9.715, 7.932], [-1.97, 2.749, 7.89], [-0.015, 5.521, 9.703], [-1.955, 6.902, 9.698], [-7.832, 5.561, 9.718], [-9.807, 6.94, 9.826], [-5.88, 6.946, 9.854], [-1.982, 1.363, 9.876], [-3.93, 5.531, 9.916], [-7.844, 11.072, 9.956], [-7.75, 4.013, 11.535], [-0.117, 4.331, 11.711], [-1.841, 8.184, 11.695], [1.892, 2.819, 11.766], [-2.09, 2.66, 11.924], [-3.938, 4.216, 11.965], [-6.056, 8.035, 12.026], [-7.891, 9.813, 12.048], [-7.239, 6.015, 13.011], [-2.714, 6.371, 13.58], [-9.427, 4.57, 13.632], [-0.025, 2.644, 13.697], [-6.039, 3.886, 14.132], [0.416, 5.808, 14.172], [-8.804, 7.796, 14.235], [-2.925, 3.404, 14.765], [-5.57, 7.191, 14.827], [3.57, 5.284, 14.951], [-1.601, 5.292, 15.194], [-3.38, 7.81, 15.189], [-4.225, 9.014, 15.249], [-0.769, 4.09, 15.292], [-9.919, 5.946, 15.356], [0.996, 1.584, 15.384], [-7.759, 5.579, 15.692], [-1.262, 7.404, 15.799], [1.333, 3.73, 15.886], [1.731, 5.881, 16.117], [-4.769, 4.023, 16.083], [-3.028, 1.532, 16.109], [-5.613, 5.216, 16.097], [-7.393, 7.735, 16.149], [-8.238, 8.928, 16.172], [-3.453, 5.849, 16.704], [-0.871, 2.17, 16.768], [-6.058, 9.55, 16.762], [-0.307, 5.335, 17.336], [-6.833, 3.486, 17.297], [-9.418, 7.162, 17.358], [2.855, 4.784, 17.999], [-3.678, 2.942, 17.945], [-6.282, 6.623, 17.944], [0.295, 1.072, 18.537], [-2.326, 4.776, 18.52], [-4.923, 8.458, 18.523], [-1.505, 3.61, 18.54], [-4.098, 7.297, 18.505], [-10.649, 5.451, 18.544], [0.65, 3.234, 18.953], [-1.956, 6.93, 18.92], [-8.478, 5.068, 18.945], [-8.938, 8.395, 19.368], [0.195, 6.56, 19.358], [-6.326, 4.701, 19.341], [1.015, 5.395, 19.366], [-5.507, 3.536, 19.342], [-8.113, 7.231, 19.37], [-1.55, 1.678, 19.948], [-4.149, 5.364, 19.935], [-6.758, 9.057, 19.935], [-1.008, 4.839, 20.554], [-3.598, 8.516, 20.541], [-10.146, 6.677, 20.545], [2.152, 4.293, 21.155], [-4.377, 2.442, 21.157], [-6.976, 6.127, 21.143], [-0.414, 0.58, 21.716], [-3.019, 4.276, 21.748], [-5.62, 7.961, 21.72], [-2.201, 3.112, 21.744], [-4.801, 6.798, 21.727], [-7.432, 10.506, 21.716], [-0.053, 2.74, 22.149], [-2.653, 6.425, 22.17], [-9.18, 4.575, 22.129], [-9.64, 7.904, 22.541], [-0.508, 6.061, 22.58], [-7.021, 4.202, 22.544], [0.316, 4.898, 22.563], [-6.199, 3.036, 22.569], [-8.822, 6.738, 22.545], [-2.246, 1.183, 23.149], [-4.848, 4.865, 23.148], [-7.46, 8.565, 23.091], [-1.696, 4.327, 23.799], [-4.296, 8.02, 23.758], [-10.868, 6.188, 23.733]]}, "structure_relaxed_in_r2scan": {"lattice_angstrom": [[3.921, 5.545, 0.0], [-11.762, 5.545, 0.0], [-6.58, 0.754, 41.09]], "species": ["Sc", "Sc", "Sc", "C", "C", "C", "C", "C", "C", "Ru", "Ru", "Ru", "C", "C", "C", "C", "C", "C", "Sc", "Sc", "Sc", "Sc", "Sc", "Sc", "Sc", "Sc", "Sc", "Ge", "Si", "Si", "Ge", "Ge", "Ge", "Si", "Ge", "Si", "Ge", "Ge", "Si", "Si", "Si", "Ge", "Si", "Ge", "Si", "Si", "Ge", "Ge", "Ge", "Si", "Si", "Ge", "Si", "Si", "Si", "Si", "Ge", "Ge", "Ge", "Ge", "Si", "Si", "Si", "Si", "Ge", "Ge", "Ge", "Ge", "Si", "Si", "Si", "Si", "Ge", "Ge", "Ge", "Ge", "Si", "Si", "Si", "Si", "Ge", "Ge", "Ge", "Ge", "Si", "Si", "Si", "Si", "Ge", "Ge", "Ge", "Ge", "Si", "Si", "Si", "Si", "Ge", "Ge", "Ge", "Ge", "Si", "Si", "Si", "Si", "Ge", "Ge", "Ge", "Ge", "Ge", "Ge", "Si", "Si", "Ge", "Si", "Ge", "Si", "Si", "Ge", "Si", "Ge", "Ge", "Ge", "Si", "Si", "Ge", "Ge", "Si", "Si", "Si", "Ge", "Si", "Ge", "Ge", "Sc", "Sc", "Sc", "Sc", "Sc", "Sc", "Sc", "Sc", "Sc", "C", "C", "C", "C", "C", "C", "Ru", "Ru", "Ru", "C", "C", "C", "C", "C", "C", "Sc", "Sc", "Sc", "Sc", "Sc", "Sc", "Sc", "Sc", "Sc", "C", "C", "C", "C", "C", "C", "Ru", "Ru", "Ru", "C", "C", "C", "C", "C", "C", "Sc", "Sc", "Sc", "Sc", "Sc", "Sc", "Sc", "Sc", "Sc", "C", "C", "C", "C", "C", "C", "Ru", "Ru", "Ru", "C", "C", "C", "C", "C", "C", "Sc", "Sc", "Sc", "Sc", "Sc", "Sc"], "cartesian_positions_angstrom": [[-3.794, 8.548, -16.78], [-1.136, 4.834, -16.78], [-10.278, 6.685, -16.723], [-5.514, 3.652, -16.133], [-6.339, 4.846, -16.124], [0.215, 6.67, -16.1], [-8.109, 7.353, -16.079], [1.059, 5.492, -16.093], [-8.955, 8.542, -16.068], [-3.337, 3.281, -15.83], [3.19, 5.142, -15.74], [-5.998, 6.965, -15.555], [-3.828, 6.606, -15.367], [-2.989, 5.432, -15.389], [-1.215, 2.929, -15.328], [-5.594, 9.107, -15.272], [-0.383, 1.735, -15.247], [-6.438, 10.305, -15.192], [-1.632, 7.279, -14.934], [-8.166, 5.395, -14.772], [0.955, 3.588, -14.772], [-4.941, 4.803, -14.221], [-2.376, 1.227, -14.19], [-7.674, 8.66, -14.122], [-1.973, 4.336, -13.691], [-4.335, 7.994, -13.63], [-11.091, 6.187, -13.58], [-6.483, 6.544, -12.928], [-1.944, 8.208, -12.042], [-9.775, 8.302, -11.982], [0.118, 4.309, -11.907], [-7.788, 4.361, -11.929], [-3.87, 4.117, -11.761], [-1.8, 2.605, -11.728], [-7.933, 9.861, -11.672], [-6.0, 8.415, -11.51], [-1.969, 6.942, -9.925], [-9.803, 6.951, -9.907], [0.019, 5.577, -9.859], [-3.915, 5.512, -9.81], [-7.862, 5.522, -9.828], [-5.898, 6.886, -9.696], [-7.844, 11.113, -9.685], [-1.941, 1.406, -9.689], [-1.96, 8.307, -7.913], [-9.806, 8.321, -7.897], [0.005, 4.189, -7.879], [-7.86, 4.131, -7.861], [-3.932, 4.177, -7.828], [-5.886, 8.286, -7.767], [-1.964, 2.818, -7.789], [-7.831, 9.682, -7.786], [-7.852, 5.53, -5.896], [-3.922, 5.544, -5.869], [-0.005, 0.005, -5.861], [0.001, 5.548, -5.894], [-5.886, 6.906, -5.838], [-1.962, 6.943, -5.913], [-9.804, 6.94, -5.91], [-1.96, 1.395, -5.868], [-5.881, 8.317, -3.921], [-5.881, 2.772, -3.921], [1.96, 2.772, -3.921], [-1.96, 2.772, -3.921], [-7.841, 4.158, -3.921], [-3.921, 4.158, -3.921], [-7.841, 9.703, -3.921], [0.0, 4.158, -3.921], [-7.841, 5.545, -1.96], [-3.921, 5.545, -1.96], [0.0, 0.0, -1.96], [0.0, 5.545, -1.96], [-5.881, 6.931, -1.96], [-1.96, 6.931, -1.96], [-9.802, 6.931, -1.96], [-1.96, 1.386, -1.96], [-5.881, 8.317, 0.0], [-5.881, 2.772, 0.0], [1.96, 2.772, 0.0], [-1.96, 2.772, 0.0], [-7.841, 4.158, 0.0], [-3.921, 4.158, 0.0], [-7.841, 9.703, 0.0], [0.0, 4.158, 0.0], [-7.841, 5.545, 1.96], [-3.921, 5.545, 1.96], [0.0, 0.0, 1.96], [0.0, 5.545, 1.96], [-5.881, 6.931, 1.96], [-1.96, 6.931, 1.96], [-9.802, 6.931, 1.96], [-1.96, 1.386, 1.96], [-5.881, 8.317, 3.921], [-5.881, 2.772, 3.921], [1.96, 2.772, 3.921], [-1.96, 2.772, 3.921], [-7.841, 4.158, 3.921], [-3.921, 4.158, 3.921], [-7.841, 9.703, 3.921], [0.0, 4.158, 3.921], [-7.843, 5.573, 5.836], [-3.923, 5.545, 5.906], [-0.005, -0.007, 5.912], [-0.005, 5.542, 5.864], [-5.877, 6.951, 5.904], [-1.96, 6.932, 5.863], [-9.806, 6.935, 5.87], [-1.968, 1.389, 5.895], [-0.002, 4.12, 7.782], [-7.852, 4.201, 7.766], [-5.901, 2.813, 7.781], [-9.799, 8.301, 7.831], [-3.925, 4.174, 7.898], [-5.874, 8.352, 7.873], [-7.852, 9.718, 7.912], [-1.975, 2.757, 7.875], [-0.026, 5.538, 9.679], [-1.962, 6.922, 9.671], [-7.831, 5.586, 9.703], [-9.813, 6.966, 9.814], [-5.881, 6.978, 9.861], [-1.986, 1.368, 9.852], [-3.931, 5.553, 9.904], [-7.844, 11.088, 9.92], [-7.76, 4.016, 11.481], [-0.166, 4.365, 11.708], [-1.836, 8.204, 11.664], [1.878, 2.865, 11.746], [-2.076, 2.673, 11.893], [-3.933, 4.238, 11.974], [-6.099, 8.046, 12.036], [-7.908, 9.868, 12.042], [-7.223, 5.999, 12.902], [-2.631, 6.372, 13.57], [-9.384, 4.527, 13.579], [0.0, 2.641, 13.677], [-6.049, 3.883, 14.105], [0.421, 5.776, 14.175], [-8.78, 7.758, 14.182], [-2.914, 3.407, 14.757], [-5.55, 7.163, 14.778], [3.59, 5.268, 14.925], [-1.575, 5.263, 15.228], [-3.363, 7.794, 15.178], [-4.206, 8.994, 15.259], [-0.744, 4.07, 15.309], [-9.887, 5.941, 15.328], [1.032, 1.565, 15.373], [-7.72, 5.598, 15.513], [-1.232, 7.4, 15.738], [1.377, 3.714, 15.811], [1.746, 5.877, 16.08], [-4.767, 4.008, 16.048], [-3.021, 1.508, 16.083], [-5.613, 5.196, 16.063], [-7.385, 7.71, 16.103], [-8.214, 8.896, 16.119], [-3.439, 5.862, 16.706], [-0.825, 2.168, 16.765], [-6.008, 9.551, 16.76], [-0.308, 5.318, 17.339], [-6.86, 3.499, 17.3], [-9.392, 7.094, 17.362], [2.862, 4.743, 17.982], [-3.697, 2.923, 17.929], [-6.295, 6.588, 17.933], [0.295, 1.046, 18.526], [-2.338, 4.754, 18.512], [-4.933, 8.443, 18.527], [-1.506, 3.59, 18.514], [-4.107, 7.27, 18.505], [-10.636, 5.418, 18.527], [0.652, 3.207, 18.955], [-1.968, 6.908, 18.944], [-8.513, 5.016, 19.085], [-8.949, 8.368, 19.346], [0.195, 6.537, 19.338], [-6.354, 4.674, 19.347], [1.016, 5.364, 19.346], [-5.517, 3.508, 19.332], [-8.12, 7.188, 19.363], [-1.551, 1.66, 19.919], [-4.168, 5.342, 19.925], [-6.772, 9.026, 19.935], [-1.017, 4.83, 20.528], [-3.6, 8.474, 20.541], [-10.152, 6.654, 20.535], [2.152, 4.278, 21.138], [-4.372, 2.421, 21.146], [-6.989, 6.101, 21.155], [-0.42, 0.572, 21.707], [-3.024, 4.252, 21.741], [-5.636, 7.94, 21.729], [-2.184, 3.087, 21.719], [-4.812, 6.768, 21.729], [-7.431, 10.482, 21.726], [-0.029, 2.744, 21.988], [-2.649, 6.399, 22.122], [-9.189, 4.554, 22.109], [-9.665, 7.888, 22.542], [-0.514, 6.035, 22.569], [-7.035, 4.17, 22.56], [0.314, 4.862, 22.54], [-6.201, 3.008, 22.559], [-8.835, 6.715, 22.548], [-2.246, 1.174, 23.139], [-4.843, 4.837, 23.144], [-7.48, 8.561, 23.091], [-1.685, 4.266, 23.768], [-4.308, 7.981, 23.732], [-10.906, 6.207, 23.704]]}}], "notes_on_the_results": {"notes": ["at hole barriers under 0.13 eV the Fermi level is inside r²SCAN's own valence band, whose holes may hold the barrier up", "in 1 of its 2 cells the two crystals have mixed, so the interface isn't abrupt: the barrier there is that of the mixed layer found, and not of the contact's own crystal and face, and the interface energy includes the heat of that reaction, as far as this thin cell and short search let it go", "the search could add or remove atoms at the chemical potentials given, as if from a reservoir, and the interface energy includes what that gained; had the two crystals been their only source, with pure elements left over, the same cells would give 1.62 J/m², or less if those elements reacted in turn"]}, "run_times": ["structure search with the learned potential PET-MAD, 4 runs (90 to 211 atoms): 669 to 1,408 s each on 16 vCPUs (AMD EPYC).", "r²SCAN relaxation in our DFT code, 2 runs (107 to 211 atoms): 179 to 826 s each on 16 vCPUs (AMD EPYC).", "r²SCAN single point in our DFT code (107 atoms): 682 s on 16 vCPUs (AMD EPYC).", "r²SCAN single point in our DFT code (211 atoms): 211 s on 16 vCPUs (AMD EPYC)."]}